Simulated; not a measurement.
{"formula": "CsLaSnSe3", "space_group": "P2_1/m", "property": "refractive index and optical absorption", "method": {"name": "r²SCAN+rVV10 by independent particles, moved to HSE06's gap, without excitons, local fields, phonons or spin–orbit coupling", "program": "dft", "known_error": "In our tests on 54 crystals with direct gaps over 1.2 eV, it missed the refractive index measured below the gap by 3% on average, while Abbe numbers were about a quarter too high, and absorption near the edge was often only half the measured."}, "notes": ["r²SCAN+rVV10 misplaces the f levels of La, so the transitions from or to them are unreliable.", "The onsets share the error of HSE06's gap. In our tests on 150 semiconductors to which it gave 1 to 4 eV, HSE06 missed the measured gap by 0.3 eV on average, and was up to about 1 eV too narrow in ionic ones.", "The remaining notes are on the crystal's structure and ground state.", "The gap in r²SCAN+rVV10 is typically 20 to 30% too narrow, by our tests."], "structure": {"cell": {"a": 9.209, "b": 4.307, "c": 11.753, "beta": 108.18}, "sites": [["Cs", "2e", 0.2417, 0.25, 0.2779], ["La", "2e", 0.648, 0.25, 0.1524], ["Sn", "2e", 0.134, 0.25, 0.5606], ["Se", "2e", 0.1058, 0.25, 0.7768], ["Se", "2e", 0.5863, 0.25, 0.8899], ["Se", "2e", 0.6663, 0.25, 0.4169]], "relaxed_in": "r²SCAN+rVV10", "starting_structure": "a calculated one from the Alexandria database"}, "values": {"refractive_index_at_long_wavelengths": 2.52, "electronic_permittivity": 6.35, "refractive_index_at_589_nm": 2.95, "refractive_index_at_589_nm_by_polarisation": {"nearly perpendicular to the bc plane": 2.43, "at 8° from c": 2.51, "along b": 3.72}, "birefringence_at_long_wavelengths": 0.418, "birefringence_at_589_nm": 1.294, "abbe_number": null, "onset_of_direct_absorption_at_1_per_μm_eV": 1.62, "onset_above_band_gap_eV": 0.11, "onset_of_direct_absorption_at_10_per_μm_eV": 2.3, "direct_absorption_at_589_nm_per_μm": 2.2, "efficiency_of_an_ideal_solar_cell_0.5_μm_thick_by_direct_absorption_percent": 26.9}, "ground_state": {"method": "r²SCAN+rVV10", "program": "dft", "energy_above_hull_meV_per_atom": 28, "magnetic_order": "none"}, "notes_on_the_results": {"notes": ["Every transition is moved up by 0.29 eV, which makes the least direct gap 1.58 eV, as in HSE06. The band gap in HSE06 is 1.51 eV, and without phonons nothing is absorbed between the two.", "The transition across r²SCAN+rVV10's least direct gap, at Γ, is weak: its Kane energy 2|p|²/m is 0.54 eV, as a mean over polarisations. The first transition at that point whose mean Kane energy is 1 eV or more lies 1.24 eV higher.", "Some polarisation reaches 1 per μm at 1.58 eV, and at 2.51 eV all of them do, a spread of 0.93 eV. The first polarisation lies at 29° from a and the last along c, 81° apart.", "Up to 9 eV, the mean ε₂, smoothed by 0.1 eV, has peaks of 0.99 at 1.8 eV, 5.9 at 2.5 eV, 7.7 at 3.8 eV and 7.0 at 6.5 eV.", "Light of 589 nm lies above the direct gap, so the index there is the real part of a complex one, which we haven't tested and which can change fast with the wavelength. The mean index doesn't rise from 656 nm to 486, where it is 2.79 and 2.41, so it has no Abbe number.", "Sunlight (AM1.5G) offers 28.6 mA/cm² above the band gap of 1.51 eV, of which a film 500 nm thick on a mirror, with no reflection at its front, absorbs 24.2 by direct transitions. With only the radiative loss of a perfect absorber with that gap, a film's efficiency would be 26.9%."]}, "run_times": {"this_property": ["HSE06 single point with band energies (12 atoms, 48 k-points, bands at 3 k-points): 34 s on 32 vCPUs (Intel Xeon).", "r²SCAN+rVV10 single point with independent-particle optics (12 atoms, 48 k-points, 181 bands, k·p interpolation between the k-points): 2.3 min on 4 vCPUs (Intel Xeon).", "r²SCAN+rVV10 single point with independent-particle optics (12 atoms, 48 k-points, 1 k-point for the optics, 45 empty bands): 56 s on 4 vCPUs (Intel Xeon).", "Together these used 31 vCPU-minutes."]}}